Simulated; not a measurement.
{"formula": "K2SiF6", "space_group": "P6_3mc", "property": "Bader charges", "method": {"name": "r²SCAN, with Bader's analysis of the density", "program": "our DFT code", "known_error": "In our tests on over 100 crystals, our DFT code's and VASP's mean charges of an element differed by 0.01 e in the median, and by about 0.3 e at most, in perchlorates, where our DFT code's match a calculation with all the electrons."}, "notes": ["A Bader charge is not an oxidation state: in a salt it's usually smaller, and in an alloy it also counts how the atoms share the space.", "Our own script averages the atoms' charges, and gives any maximum of the density on a bond between two like atoms of a non-metal or metalloid to those atoms.", "The remaining notes are on the crystal's structure and ground state.", "The gap of a halide in r²SCAN is typically 25 to 35% too narrow, by our tests."], "values": {"mean_charges_e": {"K": 0.91, "Si": 3.41, "F": -0.87}, "mean_basin_volumes_Å3": {"K": 18.2, "Si": 2.3, "F": 14.2}}, "structure": {"cell": {"a": 5.596, "c": 9.142}, "sites": [["K", "2a", 0, 0, 0], ["K", "2b", "1/3", "2/3", 0.2214], ["Si", "2b", "1/3", "2/3", 0.8393], ["F", "6c", 0.1887, 0.8113, 0.7351], ["F", "6c", 0.4756, 0.5244, 0.9479]], "relaxed_in": "r²SCAN", "starting_structure": "a measured one from the Crystallography Open Database"}, "ground_state": {"method": "r²SCAN", "program": "our DFT code", "energy_above_hull_meV_per_atom": 0, "magnetic_order": "none"}, "run_times": {"this_property": ["Our DFT code, r²SCAN single point with Bader charges (18 atoms, 196 k-points): 23 s on 4 vCPUs (AMD EPYC)."]}}